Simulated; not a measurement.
{"material": "amorphous Hf₆₇Y₃₃ oxide", "family": "amorphous high-κ oxides", "design": {"base": "Hf", "second": "Y", "second_percent": 33, "third": null, "third_percent": 0, "fourth": null, "fourth_percent": 0, "nitrogen": 0}, "nominal_atomic_percent": {"Hf": 23.63, "O": 64.73, "Y": 11.64}, "method": "One cell of this glass, which learned potentials quenched from the melt and DFT then relaxed. One cell's values scatter about the glass's. Springs kept the hot anions from pairing. So fast a quench leaves more disorder than a real glass has, and the composition may really crystallise or unmix. VASP then calculated the cells in r²SCAN+rVV10 at one k-point, without spin. A cell counts as relaxed if no force is over 0.15 eV/Å. A learned potential proposes how the ions follow a strain or a field, and directions in which it slides are pinned. That can leave one cell's modulus a fifth too high. The moduli are Voigt's averages, an upper bound. Neighbours are counted within 1.32 times the cation's usual distance to its three nearest anions, and their means are over the cations. The mean bond length averages each kind of bond's median. The formation energy is from the elements' crystals and molecules, whose runs had their own cutoff and k-meshes, with no correction. The electrons' responses are plain r²SCAN's. The spectrum is of independent electrons on a finer mesh, with the empty bands raised by HSE06's shift. Tauc's line is fitted where α is 30,000 to 200,000 per cm, and no gap is given where it ends well below the cells' lowest transitions. The index is at 633 nm, from ε∞ in a finite field, with that spectrum's dispersion.", "check_against_measurements": {"summary": "Against measurements on dense films and bulk glasses of oxides and oxynitrides, this method's mean error, and its root-mean-square error in a change, were: density 1% low and 5% (45 cases); Young's modulus 18% low and 21% (29 cases); index 1% high and 3% (34 cases); dielectric constant κ 3% low and 37% (76 cases); Tauc gap 13% low and 23% (31 cases, and 1 with no value). Over amorphous materials of all sorts, they were 1% high and 2% for 50 bond lengths, and 1% high and 13% for 53 coordination numbers. No formation energy or thermal conductivity was compared.", "properties": {"density": {"bar": "met", "least_change_taken_as_resolved": "12%"}, "Young's modulus": {"bar": "missed, with an error in a change of 21% (23% among films), against a bar of 11% and 64% for predicting no change", "least_change_taken_as_resolved": "26%"}, "refractive index": {"bar": "missed, with an error in a change of 4.1% among films, against a bar of 3.5% and 19% for predicting no change", "least_change_taken_as_resolved": "7%"}, "dielectric constant κ": {"bar": "missed, with an error in a change of 37% (45% among films), against a bar of 15% and 90% for predicting no change", "least_change_taken_as_resolved": "57%"}, "Tauc gap": {"bar": "missed, with an error in a change of 23%, against a bar of 9% and 39% for predicting no change", "least_change_taken_as_resolved": "26%"}, "mean bond length": {"bar": "missed, with an error in a change of 2.7% among films, against a bar of 2% and 22% for predicting no change", "least_change_taken_as_resolved": "4%"}, "mean coordination number": {"bar": "missed, with an error in a change of 13% (15% among films), against a bar of 10% and 69% for predicting no change", "least_change_taken_as_resolved": "17%"}}}, "atoms_in_the_cell": {"Hf": 24, "O": 66, "Y": 12}, "density_g_per_cm3": 8.115, "youngs_modulus_gpa": 151.368, "mean_coordination": 6.472, "mean_bond_length_angstrom": 2.18, "formation_energy_ev_per_atom": -3.802, "static_dielectric_constant": 17.588, "refractive_index": 2.048, "tauc_gap_ev": 5.491, "bulk_modulus_gpa": 129.686, "shear_modulus_gpa": 57.975, "electronic_dielectric_constant": 4.077, "hse06_gap_between_levels_at_gamma_ev": 5.043, "failures": [], "structure_from_the_learned_potential": {"cubic_cell_side_angstrom": 10.99, "positions_angstrom": {"Hf": [[7.948, 1.541, 10.366], [2.006, 4.434, 10.494], [4.386, 5.832, 8.809], [7.005, 4.539, 10.109], [8.463, 10.253, 4.817], [3.104, 2.543, 2.985], [8.926, 4.905, 1.529], [1.068, 6.244, 7.626], [6.725, 4.814, 6.763], [10.988, 7.055, 0.171], [1.553, 1.493, 9.087], [5.624, 8.486, 10.343], [8.332, 10.125, 1.485], [1.002, 0.249, 4.313], [8.965, 2.852, 4.211], [9.959, 3.519, 8.611], [1.115, 5.38, 3.083], [4.063, 5.816, 4.941], [2.971, 9.501, 8.55], [0.033, 9.972, 10.53], [10.512, 8.559, 3.216], [5.764, 0.781, 2.641], [7.403, 0.668, 7.236], [3.858, 6.051, 1.603]], "O": [[6.982, 4.832, 1.119], [4.185, 4.075, 2.163], [4.223, 10.147, 10.228], [9.631, 3.138, 2.176], [1.698, 8.217, 7.52], [1.347, 0.522, 10.958], [7.298, 2.213, 3.215], [0.523, 5.805, 9.651], [4.516, 7.867, 4.899], [9.552, 0.361, 0.163], [6.302, 2.687, 10.429], [10.859, 4.669, 7.143], [0.414, 2.229, 7.648], [2.973, 2.681, 9.91], [8.822, 3.473, 10.57], [10.746, 4.479, 4.331], [0.365, 7.098, 4.33], [2.152, 10.316, 5.676], [10.593, 9.774, 5.092], [1.533, 3.64, 1.706], [4.191, 1.277, 1.455], [0.381, 3.052, 10.116], [2.397, 1.711, 4.931], [8.727, 1.93, 8.388], [1.447, 8.717, 0.081], [4.775, 1.889, 3.989], [9.663, 10.6, 3.004], [8.244, 5.002, 3.431], [3.965, 7.779, 9.189], [2.318, 6.115, 6.023], [3.122, 0.663, 8.141], [6.79, 8.579, 8.718], [1.71, 1.001, 2.527], [5.299, 6.194, 3.115], [8.305, 3.974, 5.81], [2.517, 4.208, 4.215], [10.142, 8.479, 9.501], [6.445, 10.354, 5.718], [4.467, 7.92, 1.111], [4.261, 9.582, 7.145], [6.175, 6.43, 9.922], [4.501, 10.135, 2.949], [9.098, 6.218, 10.829], [10.44, 6.307, 2.059], [8.28, 4.867, 8.455], [1.412, 9.432, 3.137], [5.494, 4.406, 5.199], [3.894, 5.199, 10.73], [10.032, 8.804, 1.164], [2.559, 5.026, 8.507], [8.387, 1.202, 5.459], [7.541, 6.638, 6.541], [8.692, 8.166, 4.117], [1.751, 6.027, 0.984], [5.703, 4.277, 8.464], [6.895, 0.302, 9.223], [4.967, 6.226, 6.889], [7.009, 8.738, 0.867], [5.613, 1.545, 7.263], [0.875, 10.476, 8.72], [2.76, 6.592, 3.304], [10.749, 1.845, 4.571], [7.134, 10.191, 3.167], [8.608, 9.922, 6.922], [10.212, 7.179, 7.124], [7.068, 0.613, 0.98]], "Y": [[4.15, 0.54, 5.93], [5.751, 8.362, 2.933], [4.827, 1.366, 9.47], [10.693, 9.32, 7.239], [2.953, 10.294, 1.361], [9.366, 6.104, 5.218], [5.975, 8.366, 6.658], [0.181, 1.996, 1.241], [1.029, 3.3, 5.709], [2.293, 8.275, 5.018], [6.166, 4.095, 3.101], [8.493, 7.146, 8.749]]}}, "structure_relaxed_by_dft": {"cubic_cell_side_angstrom": 10.945, "positions_angstrom": {"Hf": [[7.92, 1.554, 10.324], [1.987, 4.395, 10.467], [4.352, 5.814, 8.771], [6.974, 4.55, 10.079], [8.432, 10.213, 4.788], [3.096, 2.516, 2.941], [8.879, 4.899, 1.538], [1.056, 6.21, 7.602], [6.691, 4.778, 6.747], [10.932, 7.022, 0.158], [1.544, 1.486, 9.052], [5.589, 8.472, 10.297], [8.307, 10.083, 1.468], [0.991, 0.229, 4.285], [8.943, 2.849, 4.194], [9.914, 3.532, 8.577], [1.116, 5.348, 3.074], [4.048, 5.778, 4.92], [2.954, 9.477, 8.5], [0.047, 9.926, 10.494], [10.463, 8.486, 3.198], [5.757, 0.78, 2.63], [7.379, 0.673, 7.208], [3.845, 6.049, 1.59]], "O": [[6.941, 4.818, 1.132], [4.151, 4.075, 2.141], [4.204, 10.121, 10.177], [9.585, 3.128, 2.158], [1.686, 8.17, 7.504], [1.365, 0.503, 10.914], [7.293, 2.183, 3.19], [0.483, 5.736, 9.606], [4.508, 7.831, 4.87], [9.521, 0.366, 0.149], [6.282, 2.693, 10.403], [10.791, 4.665, 7.077], [0.408, 2.238, 7.615], [2.966, 2.672, 9.879], [8.797, 3.482, 10.53], [10.701, 4.43, 4.301], [0.366, 7.045, 4.332], [2.076, 10.265, 5.709], [10.525, 9.71, 5.05], [1.521, 3.603, 1.695], [4.183, 1.277, 1.441], [0.373, 3.012, 10.086], [2.409, 1.684, 4.883], [8.685, 1.945, 8.349], [1.454, 8.656, 0.084], [4.786, 1.937, 3.949], [9.648, 10.572, 2.974], [8.211, 4.956, 3.445], [3.931, 7.76, 9.152], [2.308, 6.073, 6.005], [3.117, 0.669, 8.095], [6.75, 8.555, 8.67], [1.713, 0.964, 2.503], [5.29, 6.165, 3.095], [8.279, 3.938, 5.814], [2.519, 4.192, 4.198], [10.126, 8.425, 9.461], [6.411, 10.335, 5.677], [4.426, 7.942, 1.123], [4.232, 9.528, 7.076], [6.123, 6.425, 9.895], [4.476, 10.115, 2.997], [9.035, 6.198, 10.785], [10.391, 6.312, 2.064], [8.238, 4.863, 8.416], [1.408, 9.363, 3.136], [5.471, 4.376, 5.18], [3.864, 5.189, 10.686], [9.993, 8.771, 1.147], [2.535, 4.987, 8.47], [8.381, 1.195, 5.437], [7.507, 6.603, 6.506], [8.632, 8.126, 4.066], [1.731, 5.991, 0.988], [5.665, 4.257, 8.447], [6.874, 0.299, 9.185], [4.944, 6.199, 6.857], [6.983, 8.698, 0.855], [5.596, 1.569, 7.223], [0.867, 10.444, 8.679], [2.75, 6.57, 3.292], [10.722, 1.83, 4.541], [7.116, 10.16, 3.143], [8.558, 9.871, 6.895], [10.163, 7.165, 7.096], [7.03, 0.605, 0.962]], "Y": [[4.151, 0.533, 5.891], [5.741, 8.329, 2.94], [4.81, 1.382, 9.441], [10.66, 9.294, 7.193], [2.958, 10.213, 1.357], [9.341, 6.052, 5.231], [5.961, 8.331, 6.611], [0.16, 1.948, 1.255], [1.049, 3.277, 5.692], [2.295, 8.233, 5.011], [6.127, 4.053, 3.092], [8.455, 7.141, 8.694]]}}, "run_times": ["melt and quench on the learned potential PET-MAD-S 1.6 (with VASP's single points, to correct its pressure), 5 runs (102 atoms): 7,553 to 11,276 s each on 4 vCPUs (AMD EPYC).", "r²SCAN+rVV10 relaxation in VASP, 6 runs (102 atoms): 364 to 629 s each on 16 vCPUs (AMD EPYC, Intel Xeon).", "r²SCAN response to a field in VASP, 4 runs (102 atoms): 1,213 to 3,642 s each on 16 vCPUs (AMD EPYC, Intel Xeon).", "r²SCAN+rVV10 force constants in VASP, 4 runs (102 atoms): 538 to 817 s each on 16 vCPUs (AMD EPYC, Intel Xeon).", "r²SCAN+rVV10 elastic constants in VASP, 5 runs (102 atoms): 798 to 1,591 s each on 16 vCPUs (AMD EPYC, Intel Xeon).", "HSE06 levels in VASP, 4 runs (102 atoms): 257 to 813 s each on 16 vCPUs (AMD EPYC).", "r²SCAN optical spectrum in VASP, 4 runs (102 atoms): 841 to 1,230 s each on 16 vCPUs (AMD EPYC).", "melt and quench on the learned potential PET-MAD-S 1.6 (102 atoms): 3,647 s on 4 vCPUs (Intel Xeon).", "r²SCAN+rVV10 elastic constants in VASP, with no result: 1,536 s on 16 vCPUs (Intel Xeon)."]}